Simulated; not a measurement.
{"formula": "Ba4OCl6", "space_group": "P6_3mc", "property": "Seebeck coefficient against doping and temperature", "of": {"carriers": "electrons"}, "method": {"name": "Boltzmann equation at a constant relaxation time, on HSE06's bands with spin–orbit coupling, as our own script fitted them to its levels and r²SCAN's", "program": "The DFT code and BoltzTraP2 26.3.1", "known_error": "In our only tests with gaps over 1 eV in r²SCAN, on three oxides and TiCoSb, whose gaps reach 2.2 eV, it fell short of all 14 measured coefficients, typically by a third. Our checks add no k-points between the lines that a note describes, so a value can occasionally be off by several times what they show, above all where many bands cross near an edge, as in a supercell."}, "notes": ["Each mass is that of one parabolic band with as many electrons and the same conductivity or Seebeck coefficient.", "The values without an axis are for grains of all orientations side by side.", "While one sign of carrier conducts, the coefficient depends on how the relaxation time changes with energy, and not on its length. The second set of values has scattering in proportion to the density of states, which in doped crystals missed measurements by more, nearly always falling short, and sometimes had the wrong sign.", "Doping only moves the Fermi level in the static crystal's bands, which is crude at 10²¹ per cm³. Phonon drag and polarons are left out, and whether the crystal can be so doped or so heated isn't calculated.", "The remaining notes are on the crystal's structure and ground state.", "The gap of a halide in r²SCAN+rVV10 is typically 25 to 35% too narrow, by our tests."], "values": {"net_doping_per_cm3": [1e+18, 1e+19, 1e+20, 1e+21], "seebeck_coefficient_microvolt_per_K": {"300 K": [-389, -202, -70, -51], "600 K": [-504, -311, -151, -86], "900 K": [-601, -406, -229, -117]}, "seebeck_coefficient_with_scattering_by_density_of_states_microvolt_per_K": {"300 K": [-336, -152, null, 47], "600 K": [-435, -241, -72, 71], "900 K": [-506, -310, -124, 36]}, "seebeck_coefficient_by_axis_microvolt_per_K": {"a": {"300 K": [-389, -203, null, null], "600 K": [-491, -297, -126, null], "900 K": [-569, -372, -190, null]}, "c": {"300 K": [-388, -201, -83, -65], "600 K": [-523, -331, -183, -110], "900 K": [-638, -443, -268, -144]}}, "conductivity_over_relaxation_time_1e18_per_ohm_m_s": {"300 K": [0.061, 0.59, 5.6, 19], "600 K": [0.05, 0.49, 4.1, 18], "900 K": [0.034, 0.33, 2.9, 16]}, "conductivity_over_relaxation_time_by_axis_1e18_per_ohm_m_s": {"a": {"300 K": [0.055, 0.54, 5.1, null], "600 K": [0.045, 0.44, 3.5, null], "900 K": [0.027, 0.26, 2.2, null]}, "c": {"300 K": [0.071, 0.69, 6.6, 37], "600 K": [0.062, 0.61, 5.5, 34], "900 K": [0.047, 0.47, 4.3, 31]}}, "fermi_level_above_the_conduction_band_bottom_eV": {"300 K": [-0.05, 0.02, 0.16, 0.33], "600 K": [-0.17, -0.04, 0.11, 0.31], "900 K": [-0.34, -0.15, 0.04, 0.27]}, "conductivity_mass_in_electron_masses": {"300 K": [0.46, 0.48, 0.5, 1.5], "600 K": [0.56, 0.57, 0.68, 1.6], "900 K": [0.84, 0.85, 0.97, 1.8]}, "seebeck_mass_in_electron_masses": {"300 K": [0.44, 0.45, 0.52, 1.7], "600 K": [0.54, 0.56, 0.66, 1.5], "900 K": [0.77, 0.78, 0.88, 1.5]}, "highest_power_factor_over_relaxation_time_1e10_W_per_m_K2_s": {"300 K": 4.9, "600 K": 13, "900 K": 22}, "doping_at_that_power_factor_per_cm3": {"300 K": 1e+21, "600 K": 1e+21, "900 K": 9e+20}, "seebeck_coefficient_at_that_power_factor_microvolt_per_K": {"300 K": -51, "600 K": -86, "900 K": -120}, "with_a_coefficient_of_at_least_100_microvolt_per_K": {"highest_power_factor_over_relaxation_time_1e10_W_per_m_K2_s": {"300 K": 3.1, "600 K": 12}, "doping_at_that_power_factor_per_cm3": {"300 K": 5e+19, "600 K": 5e+20}, "seebeck_coefficient_at_that_power_factor_microvolt_per_K": {"300 K": -101, "600 K": -100}}, "gap_of_these_bands_eV": 5.95}, "structure": {"cell": {"a": 9.968, "c": 7.487}, "sites": [["Ba", "2b", "1/3", "2/3", 0], ["Ba", "6c", 0.1955, 0.8045, 0.4349], ["O", "2b", "1/3", "2/3", 0.3333], ["Cl", "6c", 0.1448, 0.8552, 0.0325], ["Cl", "6c", 0.4716, 0.5284, 0.7199]], "relaxed_in": "r²SCAN+rVV10", "starting_structure": "a measured one from the Crystallography Open Database"}, "ground_state": {"method": "r²SCAN+rVV10", "program": "dft", "energy_above_hull_meV_per_atom": 0, "magnetic_order": "none"}, "notes_on_the_results": {"notes": ["The bands are r²SCAN's, corrected by a fit to HSE06's own levels at 34 k-points. Near the edges the fit misses a point that is left out of it by about 4 meV, on average.", "The bands have a gap of 5.95 eV.", "Within 0.3 eV of their bottom, the conduction bands have minima at Γ (one valley), at M (3 valleys, 0.25 eV higher) and at a point near k = (0.23, 0, 0) (6 valleys, 0.29 eV higher). Here k is in the reciprocal axes of the conventional cell. Valleys with a barrier of under 15 meV between them count as one. Where two bands cross, the interpolation can make the crossing look like a valley.", "The sums count the calculated bands' states within 1.2 eV of the band edges, with BoltzTraP2's limit on the Fermi function's argument (fd._FD_XMAX) set to 60. For the second set, our script finds the mean squared velocity at each energy in bins of 0.005 meV, on up to eight randomly shifted k-meshes.", "BoltzTraP2 interpolated the bands from 92 k-points that symmetry leaves distinct, and misses further points near the edges by about 2 meV. The crystal's lattice planes lie up to 8.6 Å apart, so each k-point near a band edge was put on a line of 16 across the zone, at right angles to those planes. As a check, the sums were repeated with lines of half as many, with other random shifts. That changes the given tables of Seebeck coefficients and conductivities by 5% or less, with a coefficient's size taken as at least 86 μV/K and at most 500. Any that it changes by over 5%, or doesn't give, is null, as is an axis's coefficient wherever its conductivity is. So is any mass or power factor that rests on one, or itself changes by over 10%, or whose best doping isn't settled.", "The highest power factor is sought among the dopings of 10¹⁷ to 10²¹ per cm³ that give the coefficient the carriers' own sign, and leave the Fermi level within 0.5 eV of the gap. At 300 and 600 K it is still rising at one of those limits. At 300 and 600 K its coefficient is under 100 μV/K in size, so the carriers' own conduction of heat would leave a poor thermoelectric."]}, "run_times": {"this_property": ["r²SCAN single point, 2 runs (22 atoms): 30 s (3×3×3 k-mesh) and 33 s (80 k-points) on 4 vCPUs.", "r²SCAN single point with band energies, 2 runs (22 atoms, 3×3×3 k-mesh): 13 s (bands at 14 k-points) and 25 s (bands at 41 k-points) on 16 vCPUs (AMD EPYC).", "r²SCAN single point with band energies (22 atoms, 3×3×3 k-mesh, bands at 12 k-points): 39 s on 4 vCPUs (AMD EPYC).", "r²SCAN+SOC single point with band energies, 6 runs (22 atoms, 3×3×3 k-mesh): from 19 s (bands at 4 k-points) to 89 s (bands at 48 k-points) on 16 vCPUs (AMD EPYC), summing to 3.6 min.", "Gaussian-process model of a hybrid's correction to the bands, 3 runs: 1 to 2 s each on 4 vCPUs (AMD EPYC), summing to 5 s.", "HSE06+SOC single point with band energies, 5 runs (22 atoms, 12 k-points, bands at 6 k-points, light settings): 3.8 to 13 min each on 32 vCPUs, summing to 32 min.", "r²SCAN+SOC single point with band energies (22 atoms, 3×3×3 k-mesh, bands at 70 k-points): 2.8 min on 16 vCPUs (Intel Xeon).", "BoltzTraP2, band interpolation and Boltzmann transport, 2 runs (22 atoms, 32 bands): 16 s (92 irreducible k-points) and 24 s (62 irreducible k-points) on 4 vCPUs (AMD EPYC).", "BoltzTraP2, band interpolation and search for valleys (22 atoms, 32 bands, 28 irreducible k-points): 2 s on 4 vCPUs (AMD EPYC).", "Together these used 19 vCPU-hours."]}}